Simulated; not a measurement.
{"series": "added HX (3.2 per nm², or 2/3 for each (1×1) cell of the unreconstructed face), on Si(110), with one H on each top Si atom", "what_changes": "the halogen X", "about": "These values are gathered from the members' own records, and the series may have further members that aren't given here. A pair of members is compared in the methods that have both. The methods disagree on it if two put it in opposite orders, each by more than any stated margin, and it's otherwise too close to tell if one is within that margin. Signs are counted likewise. A percentage is null where the mean size is within the margin. Agreement between methods doesn't show that they're right.", "quantities": [{"quantity": "the mean energy of HX(g) → HX(surface, split or whole), in eV", "methods_and_checks": ["r²SCAN+rVV10, on the lowest structures that a search on learned potentials and DFT's relaxations found. A mean or a change counts from the starting surface. RPBE, rev-vdW-DF2 and HSE06 are single points on the r²SCAN+rVV10 structures and lattice, and of those only rev-vdW-DF2 has dispersion. The cell keeps the untreated lattice, so a modified layer can be strained. Energies have no zero-point, thermal or spin–orbit terms, and none is a barrier. Against measurements, r²SCAN+rVV10 overbound atoms on metals by a mean 12% of their bonds (28% for halogens), where RPBE erred by 5%, and its shifts of levels were off by 38%. Both missed our marks. No binding energy was checked on a semiconductor."], "members": [{"member": "F", "note": "Back bonds broken in the cell: 4. Added atoms that lie beneath a neighbour: 0. Atoms other than H, N, O, S and halogens that lie over 1.2 Å from the starting places that they best match: 2 Si (up to 3.9 Å; 2 lifted by over 1.5 Å, and at most 2.1). Still whole: 0 of the 4 HF.", "r²SCAN+rVV10": -1.07, "RPBE": -0.67, "rev-vdW-DF2": -0.96, "HSE06": -0.85}, {"member": "Cl", "note": "Back bonds broken in the cell: 5. Added atoms that lie beneath a neighbour: 0. Atoms other than H, N, O, S and halogens that lie over 1.2 Å from the starting places that they best match: 3 Si (up to 5.0 Å; 3 lifted by over 1.5 Å, and at most 3.6). Still whole: 0 of the 4 HCl. New bonds among the surface's own atoms: 1 Si–Si.", "r²SCAN+rVV10": -0.69, "RPBE": -0.4, "rev-vdW-DF2": -0.64, "HSE06": -0.53}], "agreement": {"margin": 0.03, "all methods": {"on_each_member's_sign": {"agree": 2, "disagree": 0}, "on_each_pair's_order": {"agree": 1, "disagree": 0}}, "RPBE against r²SCAN+rVV10": {"on_each_member's_sign": {"agree": 2, "disagree": 0}, "on_each_pair's_order": {"agree": 1, "disagree": 0}, "mean_difference": 0.345, "mean_absolute_difference_as_percent_of_the_mean_size": 39.2, "mean_absolute_difference_in_changes_between_members_as_percent_of_their_mean_size": 28.9}, "rev-vdW-DF2 against r²SCAN+rVV10": {"on_each_member's_sign": {"agree": 2, "disagree": 0}, "on_each_pair's_order": {"agree": 1, "disagree": 0}, "mean_difference": 0.08, "mean_absolute_difference_as_percent_of_the_mean_size": 9.1, "mean_absolute_difference_in_changes_between_members_as_percent_of_their_mean_size": 15.8}, "HSE06 against r²SCAN+rVV10": {"on_each_member's_sign": {"agree": 2, "disagree": 0}, "on_each_pair's_order": {"agree": 1, "disagree": 0}, "mean_difference": 0.19, "mean_absolute_difference_as_percent_of_the_mean_size": 21.6, "mean_absolute_difference_in_changes_between_members_as_percent_of_their_mean_size": 15.8}}}, {"quantity": "the rise of the vacuum level over the slab's inside, in eV", "methods_and_checks": ["r²SCAN+rVV10, on the lowest structures that a search on learned potentials and DFT's relaxations found. A mean or a change counts from the starting surface. RPBE, rev-vdW-DF2 and HSE06 are single points on the r²SCAN+rVV10 structures and lattice, and of those only rev-vdW-DF2 has dispersion. The cell keeps the untreated lattice, so a modified layer can be strained. Energies have no zero-point, thermal or spin–orbit terms, and none is a barrier. Against measurements, r²SCAN+rVV10 overbound atoms on metals by a mean 12% of their bonds (28% for halogens), where RPBE erred by 5%, and its shifts of levels were off by 38%. Both missed our marks. No binding energy was checked on a semiconductor. A rebuilt layer's shift of levels depends on the structure that its search ended in, which all the methods share. In 76 such layers a second search moved it by a mean 22% (0.24 eV) in r²SCAN+rVV10, and by up to 2 eV, with a change of sign. It moved 78 plain overlayers' shifts by a mean 4%, and seven of those by 0.05 to 0.5 eV."], "members": [{"member": "F", "r²SCAN+rVV10": 0.39, "RPBE": 0.38, "rev-vdW-DF2": 0.39, "HSE06": 0.42}, {"member": "Cl", "r²SCAN+rVV10": 0.56, "RPBE": 0.55, "rev-vdW-DF2": 0.55, "HSE06": 0.6}], "agreement": {"margin": 0.03, "all methods": {"on_each_member's_sign": {"agree": 2, "disagree": 0}, "on_each_pair's_order": {"agree": 1, "disagree": 0}}, "RPBE against r²SCAN+rVV10": {"on_each_member's_sign": {"agree": 2, "disagree": 0}, "on_each_pair's_order": {"agree": 1, "disagree": 0}, "mean_difference": -0.01, "mean_absolute_difference_as_percent_of_the_mean_size": 2.1, "mean_absolute_difference_in_changes_between_members_as_percent_of_their_mean_size": 0.0}, "rev-vdW-DF2 against r²SCAN+rVV10": {"on_each_member's_sign": {"agree": 2, "disagree": 0}, "on_each_pair's_order": {"agree": 1, "disagree": 0}, "mean_difference": -0.005, "mean_absolute_difference_as_percent_of_the_mean_size": 1.1, "mean_absolute_difference_in_changes_between_members_as_percent_of_their_mean_size": 5.9}, "HSE06 against r²SCAN+rVV10": {"on_each_member's_sign": {"agree": 2, "disagree": 0}, "on_each_pair's_order": {"agree": 1, "disagree": 0}, "mean_difference": 0.035, "mean_absolute_difference_as_percent_of_the_mean_size": 7.4, "mean_absolute_difference_in_changes_between_members_as_percent_of_their_mean_size": 5.9}}}, {"quantity": "the energy to take off SiX₂(g), in eV", "methods_and_checks": ["r²SCAN+rVV10. Each value is one local removal from the lowest structure that a search found, with ligands from within 5 Å. What stays behind was only relaxed, so a value is an upper bound, and can jump by several eV between members with the atom that was within reach and how well its hole heals. All the methods share those structures, so their agreement doesn't make such a jump a trend in etching. None has been checked against a measurement. RPBE, rev-vdW-DF2 and HSE06 are single points on the r²SCAN+rVV10 structures and lattice, and of those only rev-vdW-DF2 has dispersion. The cell keeps the untreated lattice, so a modified layer can be strained. Energies have no zero-point, thermal or spin–orbit terms, and none is a barrier."], "members": [{"member": "F", "note": "Bonds cut: 1 Si–F and 1 Si–Si. It had 2 of its 2 ligands already.", "r²SCAN+rVV10": 2.22, "RPBE": 1.42, "rev-vdW-DF2": 1.81, "HSE06": 1.85}, {"member": "Cl", "note": "Bonds cut: 1 Si–Si and 1 Si–H. It had 2 of its 2 ligands already.", "r²SCAN+rVV10": 1.9, "RPBE": 1.16, "rev-vdW-DF2": 1.59, "HSE06": 1.55}], "agreement": {"margin": 0.03, "all methods": {"on_each_member's_sign": {"agree": 2, "disagree": 0}, "on_each_pair's_order": {"agree": 1, "disagree": 0}}, "RPBE against r²SCAN+rVV10": {"on_each_member's_sign": {"agree": 2, "disagree": 0}, "on_each_pair's_order": {"agree": 1, "disagree": 0}, "mean_difference": -0.77, "mean_absolute_difference_as_percent_of_the_mean_size": 37.4, "mean_absolute_difference_in_changes_between_members_as_percent_of_their_mean_size": 18.8}, "rev-vdW-DF2 against r²SCAN+rVV10": {"on_each_member's_sign": {"agree": 2, "disagree": 0}, "on_each_pair's_order": {"agree": 1, "disagree": 0}, "mean_difference": -0.36, "mean_absolute_difference_as_percent_of_the_mean_size": 17.5, "mean_absolute_difference_in_changes_between_members_as_percent_of_their_mean_size": 31.3}, "HSE06 against r²SCAN+rVV10": {"on_each_member's_sign": {"agree": 2, "disagree": 0}, "on_each_pair's_order": {"agree": 1, "disagree": 0}, "mean_difference": -0.36, "mean_absolute_difference_as_percent_of_the_mean_size": 17.5, "mean_absolute_difference_in_changes_between_members_as_percent_of_their_mean_size": 6.3}}}, {"quantity": "the energy to take off SiX₄(g), in eV", "methods_and_checks": ["r²SCAN+rVV10. Each value is one local removal from the lowest structure that a search found, with ligands from within 5 Å. What stays behind was only relaxed, so a value is an upper bound, and can jump by several eV between members with the atom that was within reach and how well its hole heals. All the methods share those structures, so their agreement doesn't make such a jump a trend in etching. None has been checked against a measurement. RPBE, rev-vdW-DF2 and HSE06 are single points on the r²SCAN+rVV10 structures and lattice, and of those only rev-vdW-DF2 has dispersion. The cell keeps the untreated lattice, so a modified layer can be strained. Energies have no zero-point, thermal or spin–orbit terms, and none is a barrier."], "members": [{"member": "F", "note": "Bonds cut: 1 Si–Si and 1 Si–F. It had 3 of its 4 ligands, and took 1 from other atoms. With the rest in its lowest known form it would be -0.86 eV in r²SCAN+rVV10.", "r²SCAN+rVV10": 1.18, "RPBE": 0.84, "rev-vdW-DF2": 1.16, "HSE06": 0.92}, {"member": "Cl", "note": "Bonds cut: 1 Si–Si, 1 Si–H and 2 Si–Cl. It had 2 of its 4 ligands, and took 2 from other atoms. With the rest in its lowest known form it would be -0.14 eV in r²SCAN+rVV10.", "r²SCAN+rVV10": 0.3, "RPBE": -0.11, "rev-vdW-DF2": 0.38, "HSE06": -0.03}], "agreement": {"margin": 0.03, "all methods": {"on_each_member's_sign": {"agree": 1, "disagree": 1}, "on_each_pair's_order": {"agree": 1, "disagree": 0}}, "RPBE against r²SCAN+rVV10": {"on_each_member's_sign": {"agree": 1, "disagree": 1}, "on_each_pair's_order": {"agree": 1, "disagree": 0}, "mean_difference": -0.375, "mean_absolute_difference_as_percent_of_the_mean_size": 50.7, "mean_absolute_difference_in_changes_between_members_as_percent_of_their_mean_size": 8.0}, "rev-vdW-DF2 against r²SCAN+rVV10": {"on_each_member's_sign": {"agree": 2, "disagree": 0}, "on_each_pair's_order": {"agree": 1, "disagree": 0}, "mean_difference": 0.03, "mean_absolute_difference_as_percent_of_the_mean_size": 6.8, "mean_absolute_difference_in_changes_between_members_as_percent_of_their_mean_size": 11.4}, "HSE06 against r²SCAN+rVV10": {"on_each_member's_sign": {"agree": 1, "disagree": 0, "too_close_to_tell": 1}, "on_each_pair's_order": {"agree": 1, "disagree": 0}, "mean_difference": -0.295, "mean_absolute_difference_as_percent_of_the_mean_size": 39.9, "mean_absolute_difference_in_changes_between_members_as_percent_of_their_mean_size": 8.0}}}]}